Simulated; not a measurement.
{"formula": "Cd2SeS", "space_group": "P3m1", "property": "Seebeck coefficient against doping and temperature", "of": {"carriers": "holes"}, "method": {"name": "Boltzmann equation at a constant relaxation time, on HSE06's bands with spin–orbit coupling, as our own script fitted them to its levels and r²SCAN's", "program": "The DFT code and BoltzTraP2 26.3.1"}, "notes": ["BoltzTraP2 interpolated the bands from 81 k-points that symmetry leaves distinct, and misses further points near the edges by about 1 meV.", "Each mass is that of one parabolic band with as many holes and the same conductivity or Seebeck coefficient.", "The values without an axis are for grains of all orientations side by side.", "While one sign of carrier conducts, the coefficient depends on how the relaxation time changes with energy, and not on its length. The second set of values has scattering in proportion to the density of states, which in doped crystals missed measurements by more, nearly always falling short, and sometimes had the wrong sign.", "Doping only moves the Fermi level in the static crystal's bands, which is crude at 10²¹ per cm³. Phonon drag and polarons are left out, and whether the crystal can be so doped or so heated isn't calculated.", "The remaining notes are on the crystal's structure and ground state.", "The gap in r²SCAN+rVV10 is typically 20 to 30% too narrow, by our tests."], "caution": "Some of these results are doubtful; see the notes after them.", "values": {"net_doping_per_cm3": [1e+18, 1e+19, 1e+20, 1e+21], "seebeck_coefficient_microvolt_per_K": {"300 K": [440, 251, 115, 42], "600 K": [576, 381, 208, 85], "900 K": [656, 460, 272, 123]}, "seebeck_coefficient_with_scattering_by_density_of_states_microvolt_per_K": {"300 K": [356, 169, 42, 18], "600 K": [475, 280, 114, 40], "900 K": [552, 356, 175, 63]}, "seebeck_coefficient_by_axis_microvolt_per_K": {"a": {"300 K": [436, 248, 112, 42], "600 K": [573, 378, 205, 84], "900 K": [654, 457, 270, 120]}, "c": {"300 K": [476, 286, 136, 42], "600 K": [602, 406, 222, 91], "900 K": [676, 478, 288, 140]}}, "conductivity_over_relaxation_time_1e18_per_ohm_m_s": {"300 K": [0.043, 0.41, 3.1, 23], "600 K": [0.031, 0.31, 2.8, 23], "900 K": [0.027, 0.27, 2.6, 22]}, "conductivity_over_relaxation_time_by_axis_1e18_per_ohm_m_s": {"a": {"300 K": [0.059, 0.56, 4.1, 30], "600 K": [0.042, 0.41, 3.7, 29], "900 K": [0.036, 0.35, 3.4, 29]}, "c": {"300 K": [0.011, 0.11, 1.1, 8.8], "600 K": [0.01, 0.1, 1.0, 8.8], "900 K": [0.0099, 0.099, 0.97, 9.0]}}, "undoped_seebeck_coefficient_microvolt_per_K": {"900 K": -677}, "undoped_seebeck_coefficient_with_scattering_by_density_of_states_microvolt_per_K": {"900 K": -913}, "undoped_seebeck_coefficient_by_axis_microvolt_per_K": {"a": {"900 K": -584}, "c": {"900 K": -874}}, "undoped_conductivity_over_relaxation_time_1e18_per_ohm_m_s": {"900 K": 0.00018}, "undoped_conductivity_over_relaxation_time_by_axis_1e18_per_ohm_m_s": {"a": {"900 K": 0.00018}, "c": {"900 K": 0.00017}}, "undoped_carriers_of_each_sign_per_cm3": {"900 K": 950000000000000.0}, "fermi_level_below_the_valence_band_top_eV": {"300 K": [-0.07, 0.0, 0.09, 0.29], "600 K": [-0.21, -0.09, 0.05, 0.28], "900 K": [-0.38, -0.2, -0.01, 0.26]}, "conductivity_mass_in_electron_masses": {"300 K": [0.65, 0.69, 0.91, 1.2], "600 K": [0.9, 0.91, 1.0, 1.2], "900 K": [1.0, 1.0, 1.1, 1.3]}, "seebeck_mass_in_electron_masses": {"300 K": [0.66, 0.69, 0.92, 1.4], "600 K": [0.95, 0.97, 1.1, 1.5], "900 K": [1.2, 1.2, 1.3, 1.6]}, "highest_power_factor_over_relaxation_time_1e10_W_per_m_K2_s": {"300 K": 5.3, "600 K": 17, "900 K": 33}, "doping_at_that_power_factor_per_cm3": {"300 K": 4e+20, "600 K": 6e+20, "900 K": 1e+21}, "seebeck_coefficient_at_that_power_factor_microvolt_per_K": {"300 K": 74, "600 K": 110, "900 K": 123}, "with_a_coefficient_of_at_least_100_microvolt_per_K": {"highest_power_factor_over_relaxation_time_1e10_W_per_m_K2_s": {"300 K": 4.5}, "doping_at_that_power_factor_per_cm3": {"300 K": 2e+20}, "seebeck_coefficient_at_that_power_factor_microvolt_per_K": {"300 K": 101}}, "gap_of_these_bands_eV": 1.62}, "structure": {"cell": {"a": 4.227, "c": 6.896}, "sites": [["Cd", "1a", 0, 0, 0], ["Cd", "1b", "1/3", "2/3", 0.4787], ["Se", "1a", 0, 0, 0.6162], ["S", "1b", "1/3", "2/3", 0.111]], "relaxed_in": "r²SCAN+rVV10", "starting_structure": "a calculated one from the Materials Project"}, "ground_state": {"method": "r²SCAN+rVV10", "program": "dft", "energy_above_hull_meV_per_atom": 7, "magnetic_order": "none"}, "notes_on_the_results": {"notes": ["The bands are r²SCAN's, corrected by a fit to HSE06's own levels at 48 k-points. Near the edges the fit misses a point that is left out of it by about 1 meV, on average.", "The bands have a gap of 1.62 eV, against a gap of 1.15 eV in r²SCAN with spin–orbit coupling.", "Within 0.3 eV of their top, the valence bands have maxima at Γ (one valley) and at Γ (one valley, 0.14 eV lower).", "The undoped values hang on the gap, and the coefficient above all on the assumption that electrons and holes have the same relaxation time. At 900 K they hold only for a perfect crystal, since a real one's defects can outnumber so few carriers. At 900 K the coefficient can be tens of μV/K off, since the sums count no state over 18 kT from the Fermi level. At 300 and 600 K the gap is too wide for the sums to give them.", "The highest power factor is sought among the dopings of 10¹⁷ to 10²¹ per cm³ that give the coefficient the carriers' own sign, and leave the Fermi level within 0.5 eV of the gap. At 900 K it is still rising at one of those limits. At 300 K its coefficient is under 100 μV/K in size, so the carriers' own conduction of heat would leave a poor thermoelectric."], "on_the_method": {"known_error": "In our only tests with gaps over 1 eV in r²SCAN, on three oxides and TiCoSb, whose gaps reach 2.2 eV, it fell short of all 14 measured coefficients, typically by a third."}}, "run_times": {"this_property": ["r²SCAN single point, 2 runs (4 atoms): 7 s (144 k-points) and 11 s (450 k-points) on 4 vCPUs (AMD EPYC).", "r²SCAN single point with band energies, 2 runs (4 atoms, 144 k-points): 7 s (bands at 3 k-points) and 10 s (bands at 69 k-points) on 4 vCPUs (AMD EPYC).", "r²SCAN+SOC single point with band energies, 4 runs (4 atoms, 144 k-points): from 16 s (bands at 12 k-points) to 26 s (bands at 56 k-points) on 4 vCPUs (AMD EPYC), summing to 83 s.", "Gaussian-process model of a hybrid's correction to the bands, 3 runs: 1 to 2 s each on 4 vCPUs (AMD EPYC), summing to 4 s.", "HSE06+SOC single point with band energies, 2 runs (4 atoms, 75 k-points, light settings): 76 s (bands at 20 k-points) and 79 s (bands at 16 k-points) on 16 vCPUs (AMD EPYC).", "BoltzTraP2, band interpolation and Boltzmann transport (4 atoms, 12 bands, 81 irreducible k-points): 7 s on 4 vCPUs (AMD EPYC).", "BoltzTraP2, band interpolation and search for valleys (4 atoms, 12 bands, 81 irreducible k-points): 4 s on 4 vCPUs (AMD EPYC).", "Together these used 50 vCPU-minutes."]}}